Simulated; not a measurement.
{"what": "Modifying a surface, as before an etch: added F, on bare Ag(100)", "coverage": "16 F atoms in the cell, which is 12.0 per nm², or 1 for each (1×1) cell of the unreconstructed face", "series": "The coverage changes, through 1, 4, 8, 12, 16, 24 and 32 in the cell.", "method": "Plane-wave PAW DFT in our DFT code, with a smooth cutoff centred on 570 eV, a Γ-centred 3×3 mesh, a dipole correction, and Gaussian smearing of 0.2 eV, extrapolated to zero. Slabs and gases were relaxed in r²SCAN+rVV10. RPBE and rev-vdW-DF2 are single points on the r²SCAN+rVV10 structures and lattice, and of those only rev-vdW-DF2 has dispersion. The cell keeps the untreated lattice, so a modified layer can be strained. Energies have no zero-point, thermal or spin–orbit terms, and none is a barrier. Each slab's energy had a search for lower electronic states, spin-polarised ones included. Each gas is the lowest of a few shapes, in each functional's own lowest spin, which needn't be the measured ground state.", "starting_surface": "Ag₈₀, over 132.9 Å². The slab was cut from the bulk crystal, with 5 atomic layers. The lowest 2 are held at the bulk's places.", "search": "Basin hopping with short anneals, on the learned potentials PET-MAD-XS and PET-MAD-S (1.6), which have no spin, tried 36,732 structures, with the added atoms on the surface, in its bonds and beneath it. From the lowest, 200 more were tried on another learned potential. The lowest structures on like materials and with other added elements were also tried here, first on a learned potential. The surface's own atoms could move, but none was added or lost. A structure didn't count if a molecule had come off, if two like added atoms had bonded, if one lay among the held atoms, or if it stood over 6 Å above the starting top. DFT calculated 20 of them and relaxed 5, with PET-MAD-S choosing the optimiser's steps. DFT ranked them without spin, apart from the few that had a search for lower states. The lowest in this cell needn't be the real surface's form, nor one that it can reach.", "known_errors": "This kind's check against measurements passed for structures, and missed for energies and levels. In r²SCAN+rVV10, 25 bond lengths of adatoms on metals, Si and Ge were off by a mean 1.3% (0.03 Å), and the commonest site was right in all 30 layers, though for I on Ni(100) the lowest structure was a rebuilt one, and not the measured overlayer. It overbound H, O, Cl and I on metals by a mean 12% of the bond to the free atom (0.41 eV in 14 cases, against a mark of 8%), and by 28% in the four with a halogen. On those 14, rev-vdW-DF2 erred by 12% and RPBE by 5%. They take the lowest calculated coverage, which can be below the measured one. In r²SCAN+rVV10, eight changes of a work function, ionisation energy or electron affinity were off by a mean 38% (0.51 eV, against a mark of 25%), and 11 of 12 measured signs were right. The largest error was 87% (2.6 eV), for O on diamond, where the search found a rebuilt layer that the real surface needn't have. Against nine measured enthalpies of reactions among main-group gases, the bare electronic energies were off by a mean 2% (0.16 eV) in r²SCAN+rVV10, 8% in RPBE, 5% in rev-vdW-DF2 and 2% in HSE06. Against four of tungsten's fluorides, which also lack spin–orbit coupling, r²SCAN+rVV10 overbound by a mean 7% (0.9 eV). Removal energies haven't been checked against measurements, and aren't etch rates. They can jump by several eV between coverages, with how well the hole heals. Of about 1,600 whose remaining atoms another calculation also reached, a fifth were over 10% lower with the rest in its lowest known form. RPBE's removal energies can be far below the others'. In one test each on Si, TiN and HfO₂, relaxing the slabs in RPBE at its own volume raised them by 1, 5 and 19% (up to 0.65 eV), which closed under a fifth of that difference. A second search, twice as hard and from another seed, ended over 0.05 eV a cell above or below the first in 3 of 78 plain overlayers, and in 33 of 76 rebuilt layers. Those 33 differed by a median 3% of the mean reaction energy (0.04 eV), and four by over 10%. On the same structures and one k-point, VASP differed from our DFT code by a mean 0.7% in both 173 reaction energies (0.01 eV) and 100 removal energies (0.03 eV). Lower structures can still have been missed. A rebuilt layer's shift of levels depends on the structure that its search ended in, which all the methods share. In 76 such layers a second search moved it by a mean 22% (0.24 eV) in r²SCAN+rVV10, and by up to 2 eV, with a change of sign. It moved 78 plain overlayers' shifts by a mean 4%, and seven of those by 0.05 to 0.5 eV.", "lowest_structure_in_r²SCAN+rVV10": "Back bonds broken in the cell: 16. Added atoms that lie beneath a neighbour: 11. Atoms other than H, N, O, S and halogens that lie over 1.2 Å from the starting places that they best match: 4 Ag (up to 1.8 Å; 4 lifted by over 1.5 Å, and at most 1.8).", "reaction_energies_eV (negative is downhill)": [{"reaction": "1/2 F₂(g) → F(surface)", "mean_from_the_starting_surface": {"r²SCAN+rVV10": -2.72, "RPBE": -2.04, "rev-vdW-DF2": -2.35}, "methods_on_its_sign": "they agree", "mean_from_12_to_16_in_the_cell": {"r²SCAN+rVV10": -2.34, "RPBE": -1.97, "rev-vdW-DF2": -2.06}}, {"reaction": "F(g) → F(surface)", "mean_from_the_starting_surface": {"r²SCAN+rVV10": -3.58, "RPBE": -3.02, "rev-vdW-DF2": -3.52}, "methods_on_its_sign": "they agree"}, {"reaction": "HF(g) → F(surface) + 1/2 H₂(g)", "mean_from_the_starting_surface": {"r²SCAN+rVV10": 0.1, "RPBE": 0.66, "rev-vdW-DF2": 0.36}, "methods_on_its_sign": "they agree"}], "taking_off_an_atom": {"about": "The energy to take one atom of the surface into the gas, alone or with ligands from within 5 Å. PET-MAD-S ranked up to 12 unlike atoms that have enough within that reach, mostly with only their own and the nearest others, and DFT relaxed what the easiest of those left behind. That had no further search, so each value is an upper bound on its reaction's energy in this cell. A lone atom was taken from a modified site. Bonds and moves are net changes, since a like atom can drop into the hole. Only these products were tried.", "from_this_surface": [{"leaves_as": "Ag(g)", "its_unpaired_electrons_in_r²SCAN+rVV10": 1, "energy_eV": {"r²SCAN+rVV10": 3.83, "RPBE": 2.24, "rev-vdW-DF2": 3.25}, "methods_on_the_sign": "they agree", "bonds_cut": {"Ag–Ag": 7, "Ag–F": 3}, "atoms_tried": 3, "largest_move_of_the_rest_Å": 0.98}], "from_the_starting_surface": [{"leaves_as": "Ag(g)", "its_unpaired_electrons_in_r²SCAN+rVV10": 1, "energy_eV": {"r²SCAN+rVV10": 3.69, "RPBE": 2.36, "rev-vdW-DF2": 3.23}, "methods_on_the_sign": "they agree", "bonds_cut": {"Ag–Ag": 8}, "atoms_tried": 1, "largest_move_of_the_rest_Å": 0.04}]}, "the_modified_layer": {"about": "All in r²SCAN+rVV10, as means over each group. For the surface's own atoms, two numbers are the values before and after the modification. Bonds are judged by distance. A back bond joins two of the starting surface's atoms, other than H and terminal groups, and counts as broken once it's 25% longer or another atom has gone into it. ICOHP (more negative for a stronger covalent bond, and not a bond energy) and the bond order ICOBI come from our DFT code's own, still provisional projection, and compare only between bonds of the same elements. Bader's charges are left out where their basins are in doubt. Löwdin's depend on the projection, and show only trends.", "added_atoms": [{"atoms": "7 F, bonded to 4 Ag, with at least one of those over 0.6 Å above it", "height_over_those_Å": 0.74, "Bader_charge_e": -0.72, "Löwdin_charge_e": -0.67, "F–Ag": {"length_Å": 2.33, "range_Å": [2.28, 2.45], "ICOHP_eV": -0.75, "ICOBI": 0.1}}, {"atoms": "5 F, bonded to 4 Ag", "height_over_those_Å": 0.66, "Bader_charge_e": -0.71, "Löwdin_charge_e": -0.67, "F–Ag": {"length_Å": 2.327, "range_Å": [2.28, 2.45], "ICOHP_eV": -0.77, "ICOBI": 0.11}}, {"atoms": "4 F, bonded to 5 Ag, with at least one of those over 0.6 Å above it", "height_over_those_Å": 0.49, "Bader_charge_e": -0.73, "Löwdin_charge_e": -0.69, "F–Ag": {"length_Å": 2.462, "range_Å": [2.43, 2.59], "ICOHP_eV": -0.45, "ICOBI": 0.06}}], "lowest_and_highest_added_atom_over_the_starting_top_Å": [-0.77, 1.56], "mean_distance_to_the_nearest_like_added_atom_Å": {"F": 2.94}, "the_surface's_atoms": [{"atoms": "8 Ag, bonded to 1 F of the added atoms", "rise_Å": -0.02, "Bader_charge_e": [0.02, 0.16], "change_of_Löwdin_charge_e": 0.1, "back_bonds_an_atom": {"before": 12.0, "kept": 11.0, "broken": 1.0}, "kept_back_bonds": {"to": "Ag", "length_Å": [2.877, 2.882], "ICOHP_eV": [-0.59, -0.59], "ICOBI": [0.084, 0.088]}}, {"atoms": "8 Ag, bonded to 2 F of the added atoms", "rise_Å": 0.01, "Bader_charge_e": [0.0, 0.33], "change_of_Löwdin_charge_e": 0.29, "back_bonds_an_atom": {"before": 10.0, "kept": 9.0, "broken": 1.0}, "kept_back_bonds": {"to": "Ag", "length_Å": [2.875, 2.912], "ICOHP_eV": [-0.62, -0.56], "ICOBI": [0.094, 0.089]}}, {"atoms": "8 Ag, bonded to 3 F of the added atoms", "rise_Å": 0.02, "Bader_charge_e": [-0.02, 0.5], "change_of_Löwdin_charge_e": 0.49, "back_bonds_an_atom": {"before": 8.0, "kept": 8.0}, "kept_back_bonds": {"to": "Ag", "length_Å": [2.87, 2.939], "ICOHP_eV": [-0.65, -0.5], "ICOBI": [0.105, 0.08]}}, {"atoms": "4 lifted Ag, bonded to 5 F of the added atoms", "rise_Å": 1.82, "Bader_charge_e": [-0.02, 0.79], "change_of_Löwdin_charge_e": 0.7, "back_bonds_an_atom": {"before": 8.0, "kept": 4.0, "broken": 4.0}, "kept_back_bonds": {"to": "Ag", "length_Å": [2.883, 3.235], "ICOHP_eV": [-0.77, -0.14], "ICOBI": [0.125, 0.02]}}], "broken_back_bonds_in_the_cell": 16}, "levels_eV": {"work_function_before_and_after": {"r²SCAN+rVV10": [4.28, 5.88], "RPBE": [4.05, 5.58], "rev-vdW-DF2": [4.53, 6.04]}, "its_change": {"r²SCAN+rVV10": 1.61, "RPBE": 1.54, "rev-vdW-DF2": 1.51}}, "other_structures": {"others_that_r²SCAN+rVV10_relaxed_to_within_0.01_to_0.2_eV_a_cell": 0, "some_with_other_sites_or_bonds (which needn't be the next lowest)": [{"r²SCAN+rVV10_energy_above_this_one_eV_a_cell": 0.74, "added_atoms": "4 F bonded to 3 Ag; 4 F bonded to 4 Ag; 4 F bonded to 5 Ag, with at least one of those over 0.6 Å above it; 4 F bonded to 6 Ag, with at least one of those over 0.6 Å above it. Broken bonds of the surface's own: 40. New ones: 8."}, {"r²SCAN+rVV10_energy_above_this_one_eV_a_cell": 1.98, "added_atoms": "16 F bonded to 4 Ag. Broken bonds of the surface's own: 0."}]}, "structure": {"about": "Relaxed in r²SCAN+rVV10, in Cartesian Å, and without its 48 deepest atoms.", "cell": [[11.53, 0.0, 0.0], [0.0, 11.53, 0.0], [0.0, 0.0, 28.0]], "added": ["F 11.09 5.77 11.68", "F 5.32 11.53 11.68", "F 9.09 0.00 11.68", "F 3.32 5.76 11.68", "F 5.75 3.07 11.34", "F 2.90 8.84 11.34", "F 11.51 8.84 11.34", "F 8.67 3.07 11.34", "F 8.67 8.46 11.34", "F 5.74 8.45 11.34", "F 11.51 2.69 11.34", "F 2.90 2.70 11.34", "F 1.44 7.21 9.36", "F 7.21 1.45 9.36", "F 7.20 10.08 9.36", "F 1.44 4.32 9.36"], "others": ["Ag 7.21 1.40 11.94", "Ag 1.44 7.17 11.94", "Ag 7.20 10.13 11.94", "Ag 1.44 4.36 11.94", "Ag 7.21 7.16 10.16", "Ag 1.44 1.40 10.16", "Ag 7.21 4.36 10.16", "Ag 1.44 10.13 10.16", "Ag 10.16 7.19 10.15", "Ag 4.26 4.34 10.15", "Ag 10.02 10.11 10.15", "Ag 4.39 1.42 10.15", "Ag 10.02 1.42 10.14", "Ag 10.16 4.35 10.14", "Ag 4.39 10.11 10.14", "Ag 4.25 7.19 10.14", "Ag 0.01 11.53 8.17", "Ag 2.87 11.53 8.17", "Ag 5.77 5.76 8.17", "Ag 8.64 5.76 8.17", "Ag 2.91 2.83 8.11", "Ag 8.67 8.60 8.11", "Ag 11.50 2.83 8.11", "Ag 11.50 8.70 8.11", "Ag 5.74 8.60 8.11", "Ag 5.74 2.93 8.11", "Ag 8.68 2.93 8.11", "Ag 2.91 8.70 8.10", "Ag 2.93 5.76 8.10", "Ag 11.49 5.77 8.10", "Ag 8.69 11.53 8.10", "Ag 5.72 11.53 8.10"]}, "run_times": ["r²SCAN+rVV10 relaxation of the starting surface in our DFT code, with other functionals' single points (80 atoms): 1,541 s on 16 vCPUs (AMD EPYC).", "r²SCAN+rVV10 relaxations of a gas in our DFT code, with other functionals' single points, 5 runs (1 to 2 atoms): 29 to 1,851 s each on 8 vCPUs (AMD EPYC).", "relaxations with the treatment undone, on the learned potential PET-MAD-S (1.6): 21 s on 32 vCPUs (AMD EPYC 9755).", "r²SCAN+rVV10 relaxations of the surfaces that products leave behind, in our DFT code, with other functionals' single points, 2 runs (79 to 95 atoms): 835 to 2,335 s each on 32 vCPUs (AMD EPYC, AMD EPYC 9755).", "basin hopping on the learned potentials PET-MAD-XS and PET-MAD-S (1.6), 2 runs (96 atoms): 1,925 to 2,318 s each on 16 vCPUs (AMD EPYC, Intel Xeon).", "random changes to structures, with no calculation: 8 s on 4 vCPUs (AMD EPYC).", "relaxations with a learned potential, and not DFT, 5 runs (96 atoms): 3 to 9 s each on one shared H100.", "r²SCAN+rVV10 relaxations of a coverage's candidates in our DFT code, with other functionals' single points (96 atoms): 3,614 s on 32 vCPUs (AMD EPYC)."]}